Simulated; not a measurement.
{"title": "Ligand's substitution by a radical, on GaN(10-10), with one NH₂ on each top Ga and one H on each top N: first GaMe₃ binds at N–H and loses Me as CH₄; and in this step the radical NH replaces the grafted group's Me, which leaves as a radical", "sort": "ligand's substitution by a radical", "process": "Steps of this sort occur in a plasma's half-cycle of atomic layer deposition. These molecules and this surface are one of many combinations that were calculated for comparison, and need not be a working process.", "equation": "N–GaMe₂* + NH → N–GaMe(NH)* + Me", "notation": "A star marks what is bound to the surface. The atoms before a grafted atom count the surface's hydrogens that its ligands have taken, and it may be bonded to more. Me is methyl.", "surface": "GaN(10-10), with one NH₂ on each top Ga and one H on each top N, carrying the product of N–H* + GaMe₃ → N–GaMe₂* + CH₄. Its Ga atom is bonded to one N and one NH₂ of the face's own", "molecules": ["GaMe₃, trimethylgallium (TMGa)", "NH, imidogen"], "series": [{"series": "on GaN(10-10), with one NH₂ on each top Ga and one H on each top N: first GaL₃ binds at N–H and loses L as HL; and in this step the radical NH replaces the grafted group's L, which leaves as a radical", "what_changes": "the ligand L", "here": "Me"}, {"series": "on GaN(10-10), with one NH₂ on each top Ga and one H on each top N: first GaMe₃ binds at N–H and loses Me as CH₄; and in this step the radical R replaces the grafted group's Me, which leaves as a radical", "what_changes": "the radical R", "here": "NH"}], "method": {"slab": "The slab was cut from the bulk crystal, with 4 bilayers and the same ending on its back. That and the lowest 2 bilayers are held. The best arrangements from annealing with the learned potential PET-MAD-S were at most 0.01 eV lower in DFT. The cell has r²SCAN+rVV10's own lattice constants. For this record DFT relaxed all but the 72 held atoms of the slab's 152 (Ga₄₉C₂H₄₁N₆₀), in a periodic cell of 10.85 by 10.35 Å at 118° (0.99 nm²) that is 30 Å high. Any DFT that went into making the slab beforehand, as for its lattice constants, was done in our DFT code, another plane-wave PAW code.", "dft": "Plane-wave PAW DFT in VASP 6.6.1, with a cutoff of 500 eV, the Γ point alone, Gaussian smearing of 0.01 eV and a dipole correction. Each gas is one molecule in a box, at the same cutoff. The PAW datasets are VASP's C_GW_new, Ga_d, H_GW and N_GW_new, whose projectors are applied in real space on slabs. Structures were converged on r²SCAN+rVV10's own forces, to 0.03 eV/Å unless a doubt says otherwise, by our optimiser, in which a learned potential only chooses the next point. Each energy is then a single point from a fresh start, with its total moment held at a whole number. Where a closed shell on a slab had orbitals that polarise easily, or a narrow gap, a start with opposed moments was tried too, and a triplet if that won, if the gap was narrow or, in r²SCAN+rVV10, if one atom had filled and empty levels close together. A molecule with a small gap was tried at other total moments. Other methods began from r²SCAN+rVV10's moments, and on a slab kept an open shell's total. The lowest state is given, and that search can miss a lower one. The values in HSE06-D3(BJ), rev-vdW-DF2 and RPBE are such single points on r²SCAN+rVV10's structures, and not those methods' own minima or saddles. RPBE has no dispersion term, so can put a state that dispersion binds, as it does a large adsorbed molecule, far too high. Short launches in RPBE start each run, seed its spins, and print the charges of r²SCAN+rVV10's orbitals, which they then hold still. Their energies and forces, of which VASP can warn, aren't used.", "search": "The radical was set down by rule at the 2 most open sites, and the path was sought in DFT from there. A wider search, with a learned potential, gave no path that DFT followed without other bonds changing. Each saddle has a negative curvature in DFT, and was followed down on both sides. Another path, or another reaction altogether, may exist.", "zero_point_terms": "They are harmonic, from the vibrations of 15 atoms at and around the reacting bonds, with all the others held. Each is for r²SCAN+rVV10's own states, and needn't suit a method whose value is between others. DFT's are from central differences of 0.03 Å, which soften the turning of an X–H, so that a free H₂'s or HF's reads up to about 200i cm⁻¹. "}, "known_errors": ["This sort of step hasn't been checked against measurements. Where 17 of our saddles' energies from the gas were set against experiments, mostly for small molecules on silicon and metals, r²SCAN+rVV10 was off by 0.38 eV on average (70% of their mean size), and too low in 16. On the same structures the error was 0.30 eV (55%) in rev-vdW-DF2, 0.28 eV (51%) in RPBE. These checks, and any counts of repeated searches, are from calculations in our DFT code, another code. On our DFT code's structures for 81 cases, VASP's barriers and energies differed from that code's by a mean 0.016 eV in r²SCAN+rVV10 (1.4% of their mean size), by 0.009 eV or less in HSE06-D3(BJ) and RPBE (under 1%), and by 0.031 eV in rev-vdW-DF2 (3%). In the 38 quickest of 64 cases that were repeated whole, r²SCAN+rVV10's values differed by a median 0.013 eV (1%). But three of those searches ended with another path or site, and had values up to fourfold, or 1.5 eV, apart.", "In our DFT code, a finer k-mesh moved barriers and reaction energies by under 0.01 eV on average (under 1%), and by 0.17 eV at most.", "Energies are electronic ones, extrapolated to no smearing, with no zero-point, thermal or entropy terms and no spin–orbit coupling. They hold for this slab and coverage, and the slab's size wasn't varied for this case."], "doubts": ["Some of these results are doubtful; see the notes after them."], "reacting_bonds": {"site_and_mechanism": "at the grafted Ga", "bonds_to_form": ["Ga144–N153"], "bonds_to_break": ["Ga144–C145"]}, "outcome": "One saddle was found on the path.", "values": [{"quantity": "barrier", "definition": "The energy of the saddle less that of the path's start.", "eV": {"r²SCAN+rVV10": 1.0, "HSE06-D3(BJ)": 1.23, "rev-vdW-DF2": 0.83, "RPBE": 1.14}, "agreement": "The slab's 3 methods with dispersion span 0.40 eV, or 40% of r²SCAN+rVV10's value.", "zero_point_term_to_add_eV": {"r²SCAN+rVV10": 0.03}}, {"quantity": "saddle's energy from the gas", "definition": "The energy of the saddle less that of the reactants apart. It's negative where the saddle lies below the gas's level.", "eV": {"r²SCAN+rVV10": 0.84, "HSE06-D3(BJ)": 1.1, "rev-vdW-DF2": 0.69, "RPBE": 1.19}, "agreement": "The slab's 3 methods with dispersion agree on the sign, and span 0.41 eV, or 49% of r²SCAN+rVV10's value. RPBE, without dispersion, has the same sign as r²SCAN+rVV10.", "zero_point_term_to_add_eV": {"r²SCAN+rVV10": 0.06}}, {"quantity": "reverse barrier", "definition": "The energy of the saddle less that of the path's end.", "eV": {"r²SCAN+rVV10": 1.46, "HSE06-D3(BJ)": 1.55, "rev-vdW-DF2": 1.22, "RPBE": 1.58}, "agreement": "The slab's 3 methods with dispersion span 0.33 eV, or 23% of r²SCAN+rVV10's value.", "zero_point_term_to_add_eV": {"r²SCAN+rVV10": 0.06}}, {"quantity": "largest rise", "definition": "Each method's own largest rise from one state to a later one, between the reactants and the products, among the states that it calculated. In r²SCAN+rVV10 it's from the path's start to the saddle.", "eV": {"r²SCAN+rVV10": 1.0, "HSE06-D3(BJ)": 1.23, "rev-vdW-DF2": 0.83, "RPBE": 1.19}, "agreement": "The slab's 3 methods with dispersion span 0.40 eV, or 40% of r²SCAN+rVV10's value.", "zero_point_term_to_add_eV": {"r²SCAN+rVV10": 0.03}}, {"quantity": "adsorption energy", "definition": "The energy of the path's start less that of the reactants apart. It's negative where the gas binds, before it reacts. That state is only where the aimed path led.", "eV": {"r²SCAN+rVV10": -0.16, "HSE06-D3(BJ)": -0.14, "rev-vdW-DF2": -0.14, "RPBE": 0.05}, "agreement": "The slab's 3 methods with dispersion agree on the sign, and span 0.02 eV, or 12% of r²SCAN+rVV10's value. RPBE, without dispersion, has the opposite sign to r²SCAN+rVV10.", "zero_point_term_to_add_eV": {"r²SCAN+rVV10": 0.02}}, {"quantity": "reaction energy", "definition": "The energy of the products apart less that of the reactants apart. It's negative where the step releases energy. The surface after was relaxed from this path's end, and may not be in its lowest form.", "eV": {"r²SCAN+rVV10": -0.45, "HSE06-D3(BJ)": -0.28, "rev-vdW-DF2": -0.38, "RPBE": -0.43}, "agreement": "The slab's 3 methods with dispersion agree on the sign, and span 0.17 eV, or 38% of r²SCAN+rVV10's value. RPBE, without dispersion, has the same sign as r²SCAN+rVV10.", "zero_point_term_to_add_eV": {"r²SCAN+rVV10": -0.04}}, {"quantity": "reaction energy before anything leaves", "definition": "The energy of the path's end less that of the reactants apart.", "eV": {"r²SCAN+rVV10": -0.62, "HSE06-D3(BJ)": -0.46, "rev-vdW-DF2": -0.53, "RPBE": -0.39}, "agreement": "The slab's 3 methods with dispersion agree on the sign, and span 0.16 eV, or 26% of r²SCAN+rVV10's value. RPBE, without dispersion, has the same sign as r²SCAN+rVV10.", "zero_point_term_to_add_eV": {"r²SCAN+rVV10": 0.0}}, {"quantity": "desorption energy of what leaves", "definition": "The energy of the products apart less that of the path's end. It includes the surface's relaxation afterwards, and no barrier to it was searched for.", "eV": {"r²SCAN+rVV10": 0.17, "HSE06-D3(BJ)": 0.17, "rev-vdW-DF2": 0.15, "RPBE": -0.04}, "agreement": "The slab's 3 methods with dispersion agree on the sign, and span 0.02 eV, or 12% of r²SCAN+rVV10's value. RPBE, without dispersion, has the opposite sign to r²SCAN+rVV10.", "zero_point_term_to_add_eV": {"r²SCAN+rVV10": -0.04}}], "rate_constants": {"about": "log₁₀ of rates in s⁻¹ over one saddle at one site, by harmonic transition-state theory. Each takes its method's energies, and r²SCAN+rVV10's quantum vibrations of the atoms that the zero-point terms cover, with those under 50 cm⁻¹ raised to that. The spread is that of the methods with dispersion. It isn't the whole error, since tunnelling, other paths, anharmonic motion and the other atoms' entropy are left out. None is given where a barrier is too low for the theory, or from a molecule that the method binds by under 3kT. They haven't been checked against measurements, and aren't rates of growth or etching.", "tables": [{"of": "From the gas over the saddle. It's for a free site and an ideal gas at 1 Torr, and holds while adsorbed molecules mostly desorb again. None is given where they would mostly fill the site.", "rates": [{"celsius": 100, "log10_per_second": {"r²SCAN+rVV10": -8.8, "HSE06-D3(BJ)": -12.2, "rev-vdW-DF2": -6.7, "RPBE": -13.5}, "spread_in_decades": 5.5}, {"celsius": 200, "log10_per_second": {"r²SCAN+rVV10": -6.2, "HSE06-D3(BJ)": -8.9, "rev-vdW-DF2": -4.6, "RPBE": -9.9}, "spread_in_decades": 4.3}, {"celsius": 300, "log10_per_second": {"r²SCAN+rVV10": -4.5, "HSE06-D3(BJ)": -6.7, "rev-vdW-DF2": -3.1, "RPBE": -7.5}, "spread_in_decades": 3.6}, {"celsius": 400, "log10_per_second": {"r²SCAN+rVV10": -3.3, "HSE06-D3(BJ)": -5.2, "rev-vdW-DF2": -2.1, "RPBE": -5.8}, "spread_in_decades": 3.1}]}, {"of": "From the path's start over the saddle. The molecule can desorb instead, so this doesn't rank gases by how readily they react.", "rates": [{"celsius": 100, "log10_per_second": {"r²SCAN+rVV10": -2.8, "HSE06-D3(BJ)": -6.0, "rev-vdW-DF2": -0.5, "RPBE": null}, "spread_in_decades": 5.5}, {"celsius": 200, "log10_per_second": {"r²SCAN+rVV10": 0.0, "HSE06-D3(BJ)": null, "rev-vdW-DF2": null, "RPBE": null}}]}, {"of": "Backwards from the path's end over the saddle. The molecule can desorb instead, so this doesn't rank gases by how readily they react.", "rates": [{"celsius": 100, "log10_per_second": {"r²SCAN+rVV10": -9.6, "HSE06-D3(BJ)": -10.8, "rev-vdW-DF2": -6.3, "RPBE": null}, "spread_in_decades": 4.5}, {"celsius": 200, "log10_per_second": {"r²SCAN+rVV10": -5.3, "HSE06-D3(BJ)": -6.3, "rev-vdW-DF2": null, "RPBE": null}}]}]}, "notes": ["A separate search over sites and conformers found no product of this equation alone that lies more than 0.05 eV below this path's.", "HSE06-D3(BJ)'s exact exchange is on VASP's coarser grid (PRECFOCK = Fast). "], "states": {"about": "All of these are r²SCAN+rVV10's, unless a key names another method. An atom's number is its place in the cell, and a bonded neighbour is any atom within about 1.3 times the sum of the covalent radii, which at a saddle can be a mere contact. Energies count from the surface before the step, with any arriving gas far away. An imaginary wavenumber is from DFT's curvature along a direction that the optimiser's model gave, so its size is roughly a lower limit. Stiff vibrations are the harmonic ones above 1300 cm⁻¹, of the atoms around the reacting bonds alone. An atom's moment is that within its Voronoi cell. A slab's gap and edges are those of the whole thin slab at its k-points, surface states and underside included, so they aren't the material's own. Where a molecule has no bound empty level, its LUMO is a state of its box. The dipole is the whole cell's, and is positive where its positive end is on top. Bader's charges are from VASP's smooth valence density, in basins that critic2 found, and in tests lay up to 0.23 e from those of our DFT code (about 6% of Si's, and 10% of H's). ", "in_order": [{"state": "the surface before the step", "is": "a minimum", "lengths_Å": {"Ga144–C145": 2.0}, "bonded_neighbours_Å": {"C145": "H147 1.09, H148 1.10, H146 1.10, Ga144 2.00"}, "bader_charges_e": {"Ga144": 1.42, "C145": -0.32}, "gap_eV": {"r²SCAN+rVV10": 2.56, "HSE06-D3(BJ)": 3.57}, "band_edges_from_the_vacuum_eV": {"r²SCAN+rVV10": {"highest_filled": -5.17, "lowest_empty": -2.61}, "HSE06-D3(BJ)": {"highest_filled": -5.83, "lowest_empty": -2.27}}, "dipole_e_Å": 0.26}, {"state": "the arriving gas", "is": "a molecule of NH", "stiff_vibrations_per_cm": [3249], "bonded_neighbours_Å": {"N153": "H154 1.04"}, "bader_charges_e": {"N153": -0.38}, "moments_muB": {"molecule": 2.0, "N153": 1.85, "H154": 0.15}, "homo_lumo_gap_eV": {"r²SCAN+rVV10": 5.1, "HSE06-D3(BJ)": 6.36}}, {"state": "the path's start", "is": "a minimum", "energy_eV": -0.16, "lengths_Å": {"Ga144–N153": 3.64, "Ga144–C145": 2.0}, "bonded_neighbours_Å": {"C145": "H147 1.09, H146 1.10, H148 1.10, Ga144 2.00", "N153": "H154 1.04"}, "bader_charges_e": {"Ga144": 1.42, "C145": -0.38, "N153": -0.41, "sum over the atoms from the gas": -0.01}, "moments_muB": {"cell": 2.0, "N153": 1.8, "H154": 0.13}, "gap_eV": {"r²SCAN+rVV10": 1.31, "HSE06-D3(BJ)": 2.44}, "dipole_e_Å": 0.4}, {"state": "the saddle", "is": "a saddle", "energy_eV": 0.84, "lengths_Å": {"Ga144–N153": 2.0, "Ga144–C145": 2.75}, "angles_deg": {"C145–Ga144–N153": 64}, "bonded_neighbours_Å": {"C145": "H147 1.07, H146 1.08, H148 1.08", "N153": "H154 1.02, Ga144 2.00"}, "bader_charges_e": {"Ga144": 1.5, "C145": -0.14, "N153": -0.96}, "moments_muB": {"cell": 0.0, "N153": 0.6, "C145": -0.52}, "gap_eV": {"r²SCAN+rVV10": 1.67, "HSE06-D3(BJ)": 2.75}, "dipole_e_Å": 0.23}, {"state": "the path's end", "is": "a minimum", "energy_eV": -0.62, "lengths_Å": {"Ga144–N153": 1.93, "Ga144–C145": 4.41}, "bonded_neighbours_Å": {"C145": "H148 1.08, H147 1.08, H146 1.08", "N153": "H154 1.03, Ga144 1.93"}, "bader_charges_e": {"Ga144": 1.51, "C145": -0.17, "N153": -1.01}, "moments_muB": {"cell": 2.0, "N153": 0.86, "C145": 0.7}, "gap_eV": {"r²SCAN+rVV10": 1.62, "HSE06-D3(BJ)": 2.73}, "dipole_e_Å": 0.36}, {"state": "the surface after the step", "is": "a minimum", "lengths_Å": {"Ga144–N153": 1.93}, "bonded_neighbours_Å": {"N153": "H154 1.03, Ga144 1.93"}, "bader_charges_e": {"Ga144": 1.51, "N153": -1.01}, "moments_muB": {"cell": 1.0, "N153": 0.84}, "gap_eV": {"r²SCAN+rVV10": 1.57, "HSE06-D3(BJ)": 2.68}, "band_edges_from_the_vacuum_eV": {"r²SCAN+rVV10": {"highest_filled": -5.03, "lowest_empty": -3.46}, "HSE06-D3(BJ)": {"highest_filled": -5.67, "lowest_empty": -2.99}}, "dipole_e_Å": 0.34}, {"state": "the leaving gas", "is": "a molecule of CH₃", "stiff_vibrations_per_cm": [1392, 1396, 3104, 3287, 3290], "bonded_neighbours_Å": {"C145": "H148 1.08, H146 1.08, H147 1.08"}, "bader_charges_e": {"C145": -0.07}, "moments_muB": {"molecule": 1.0, "C145": 0.73}, "homo_lumo_gap_eV": {"r²SCAN+rVV10": 3.83, "HSE06-D3(BJ)": 4.4}}]}, "structures": {"about": "Positions in Å of the reacting groups and the atoms that hold them, with the vacuum along +z. The slab is periodic in its plane, so two bonded atoms may be printed a cell apart. The minima and saddles are r²SCAN+rVV10's."}, "notes_on_the_results": {"doubts": ["The total spin changes between the path's start and the saddle. The crossing between the spin states wasn't calculated, and may lie higher or slow the step.", "The total spin changes between the saddle and the path's end. The crossing between the spin states wasn't calculated, and may lie higher or slow the step.", "The single point of the saddle has a force of 1.25 eV/Å, where the run that made its structure had 0.03."]}, "run_times": ["search for the lowest product with the learned potential PET-MAD and D3(BJ), 2 runs (154 to 157 atoms): 595 to 806 s each on 16 vCPUs (AMD EPYC).", "first guesses at the step's saddles with the learned potential PET-MAD and D3(BJ) (157 atoms): 406 s on 16 vCPUs (AMD EPYC).", "relaxations with a learned potential, and not DFT (152 atoms): 56 s on one shared H100.", "checks of the proposed structures with the learned potential PET-MAD and D3(BJ) (157 atoms): 59 s on 8 vCPUs (AMD EPYC).", "r²SCAN+rVV10 relaxation in VASP, with the learned potential PET-MAD choosing the steps, 14 runs (144 to 152 atoms): 492 to 3,312 s each on 32 vCPUs (AMD EPYC, Intel Xeon).", "r²SCAN+rVV10 single point in VASP, after a rough start in RPBE, 17 runs (144 to 154 atoms): 350 to 7,024 s each on 32 vCPUs (AMD EPYC, Intel Xeon).", "r²SCAN+rVV10 relaxation of a molecule in VASP, with the learned potential PET-MAD choosing the steps, 3 runs (2 to 13 atoms): 143 to 440 s each on 8 vCPUs (AMD EPYC).", "r²SCAN+rVV10 single point of a molecule in VASP, after a rough start in RPBE, 3 runs (2 to 13 atoms): 241 to 299 s each on 8 vCPUs (AMD EPYC).", "relaxations with the learned potential PET-MAD and D3(BJ) (152 atoms): 122 s on 16 vCPUs (AMD EPYC).", "search for the step's paths with the learned potential PET-MAD and D3(BJ) (154 atoms): 11,017 s on 16 vCPUs (AMD EPYC).", "rev-vdW-DF2 single point of a molecule in VASP, after a rough start in RPBE, 2 runs (2 to 4 atoms): 152 to 170 s each on 8 vCPUs (AMD EPYC, Intel Xeon).", "RPBE single point of a molecule in VASP, after a rough start in RPBE, 2 runs (2 to 4 atoms): 75 to 82 s each on 8 vCPUs (AMD EPYC, Intel Xeon).", "HSE06-D3(BJ) single point of a molecule in VASP, after a rough start in RPBE, 2 runs (2 to 4 atoms): 58 to 120 s each on 8 vCPUs (AMD EPYC, Intel Xeon).", "rev-vdW-DF2 single point in VASP, after a rough start in RPBE, 7 runs (150 to 154 atoms): 363 to 2,501 s each on 16 vCPUs (AMD EPYC, Intel Xeon).", "RPBE single point in VASP, after a rough start in RPBE, 7 runs (150 to 154 atoms): 249 to 2,463 s each on 16 vCPUs (AMD EPYC, Intel Xeon).", "HSE06-D3(BJ) single point in VASP, after a rough start in RPBE, 7 runs (150 to 154 atoms): 1,035 to 4,539 s each on 32 vCPUs (AMD EPYC, Intel Xeon).", "r²SCAN+rVV10 force constants by finite differences in VASP, 7 runs (150 to 154 atoms): 8,813 to 31,136 s each on 32 vCPUs (AMD EPYC, Intel Xeon).", "r²SCAN+rVV10 force constants by finite differences in VASP, 2 runs (2 to 4 atoms): 1,111 to 1,824 s each on 8 vCPUs (AMD EPYC).", "r²SCAN+rVV10 search for saddles and their ends in VASP, with the learned potential PET-MAD choosing the steps (154 atoms): 87,483 s on 32 vCPUs (AMD EPYC)."]}